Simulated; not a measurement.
{"formula": "Sm2Ru3Ge5", "space_group": "Ibam", "property": "orbital make-up of the electronic states", "method": {"name": "r²SCAN, with Löwdin's projections of the states", "program": "our DFT code", "known_error": "In our tests on 61 crystals, our DFT code and VASP agreed within 0.05 eV on a centre and 1 point on a share nine times in ten, but another choice of orbitals often changes a share by 10 to 60% of itself, and typically moves a centre by 0.1 eV, or by 0.3 for an early metal's d and 0.7 for a metal's p."}, "notes": ["Our DFT code projects the states on free atoms' orbitals, made orthogonal by Löwdin's method, and our own script averages over energy, so counts and shares are approximate.", "A shell's centre is the mean energy of the middle 80% of its filled states, over all its element's atoms, and its marks are the means around their 10% and 90% points. Its count includes its share of the bonds, so a formally empty shell has one too.", "Energies are from the Fermi level, and states are counted down to −12 eV, or −17 for Sm 5d, Ge 4s and Ge 4p. A shell may have gaps between its marks, so its centre is a mean and needn't be a level. Weight in a distant band can pull a mark far out, and the centre too.", "Densities of states are of both spins, and are converged to about 5%, except beside narrow peaks and in dips. Those at the Fermi level are averaged over about 0.1 eV, so beside a steep edge they take in its tail.", "The rest of the states lies in shells that aren't named, such as most elements' outer s, or in no orbital, as between the atoms. Most metals' empty p shells aren't projected on, so their neighbours' counts and shares take in part of that weight.", "The d shell of Sm is wide enough to take in part of the neighbours' states, so its weight in the filled states and at the Fermi level can be too high.", "The remaining notes are on the crystal's structure and ground state.", "Sm is calculated as trivalent, with its 4f electrons held in the core, so their moment and levels are left out. Its PAW file is pslibrary's, regenerated with an added f projector that was set by agreement with VASP."], "caution": "The crystal's structure or ground state is in some doubt; see the notes after the results.", "structure": {"cell": {"a": 9.889, "b": 12.436, "c": 5.812}, "sites": [["Sm", "8j", 0.2314, 0.3629, 0], ["Ru", "4a", 0, 0, 0.25], ["Ru", "8j", 0.093, 0.6462, 0], ["Ge", "4b", 0.5, 0, 0.25], ["Ge", "8g", 0, 0.2093, 0.25], ["Ge", "8j", 0.1719, 0.0904, 0]], "relaxed_in": "r²SCAN", "starting_structure": "a calculated one from the Materials Project"}, "values": {"filled_shells": {"Sm 5d": {"electrons_per_atom": 2.2, "centre_eV": -2.81, "lower_mark_eV": -8.2, "upper_mark_eV": -0.6}, "Ru 4d": {"electrons_per_atom": 7.5, "centre_eV": -2.48, "lower_mark_eV": -5.0, "upper_mark_eV": -0.8}, "Ge 4s": {"electrons_per_atom": 1.3, "centre_eV": -9.13, "lower_mark_eV": -11.4, "upper_mark_eV": -5.0}, "Ge 4p": {"electrons_per_atom": 2.7, "centre_eV": -3.59, "lower_mark_eV": -7.2, "upper_mark_eV": -1.1}}, "states_at_the_fermi_level_per_eV_per_atom": 0.15, "mean_states_per_eV_per_atom_in_ranges_from_the_fermi_level": {"−1.5 to 0 eV": 0.66, "−0.3 to 0 eV": 0.34, "0 to 0.3 eV": 0.23, "0 to 1.5 eV": 0.39}, "shares_at_the_fermi_level_percent": {"Ru 4d": 44, "Ge 4p": 29, "Sm 5d": 18, "Ge 4s": 3, "the rest": 5}, "states_at_the_fermi_level_per_eV_per_atom_of_its_element": {"Sm 5d": 0.14, "Ru 4d": 0.22, "Ge 4s": 0.01, "Ge 4p": 0.087}}, "ground_state": {"method": "r²SCAN", "program": "our DFT code", "energy_above_hull_meV_per_atom": 0, "magnetic_order_without_4f_moments": "none"}, "notes_on_the_results": {"notes": ["Within 1.5 eV of the Fermi level the density of states, per eV and atom and averaged over about 0.1 eV, is highest (1.03) at −1.30 eV. Within 1.5 eV of the Fermi level it is lowest (0.14) at +0.05 eV.", "The remaining notes are on the crystal's structure and ground state.", "Learned potentials relaxed some other structures of this formula and put them higher, and DFT didn't calculate them, so one may still be lower."]}, "run_times": {"this_property": ["Our DFT code, r²SCAN single point with density of states (20 atoms, 7×7×7 k-mesh, 13×13×13 k-mesh for the density of states): 2.4 min on 16 vCPUs (AMD EPYC)."]}}